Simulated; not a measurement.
{"formula": "TiP2S6", "space_group": "Fdd2", "property": "infrared spectrum", "method": {"name": "r²SCAN+rVV10, from the harmonic vibrations at Γ and the Born charges, with the response to a field in r²SCAN", "program": "dft", "known_error": "In our tests of r²SCAN on 200 measured infrared and Raman lines of 41 crystals, half of the frequencies were within 1.6% and nine in ten within 7%, soft ones worst, but no intensity was compared with a measurement."}, "notes": ["By symmetry, the optical modes are 13A2, seen in Raman spectra alone; and 12A1 + 13B1 + 13B2, seen in both Raman and infrared spectra.", "Only a few kinds of bond are examined in naming a mode's motion, so it may also stretch others.", "The lines are at their harmonic, transverse frequencies. Stability away from Γ wasn't calculated. Intensities are areas, averaged over directions and for a mole of the formula as it's written. A relative one has the largest as 100, and is null where symmetry forbids the line. Brackets give the direction of the field that is absorbed. Only the main shares of the kinetic energy are given.", "The remaining notes are on the crystal's structure and ground state.", "The gap in r²SCAN+rVV10 is typically 20 to 30% too narrow, by our tests."], "caution": "Some of these results are doubtful; see the notes after them.", "values": {"infrared_active_lines": 38, "strongest_line_cm-1": 292, "its_intensity_km_per_mol": 943, "total_intensity_km_per_mol": 4996, "highest_polar_longitudinal_frequency_cm-1": 623, "lines": [{"frequency_cm-1": 37, "symmetry": "B2 (∥ b)", "relative_intensity": 0, "raman_active": true, "kinetic_energy": "S 73%, P 19%"}, {"frequency_cm-1": 57, "symmetry": "B1 (∥ a)", "relative_intensity": 0, "raman_active": true, "kinetic_energy": "S 67%, P 19%"}, {"frequency_cm-1": 84, "symmetry": "B1 (∥ a)", "relative_intensity": 0, "raman_active": true, "kinetic_energy": "S 95%"}, {"frequency_cm-1": 87, "symmetry": "B2 (∥ b)", "relative_intensity": 0, "raman_active": true, "kinetic_energy": "S 96%"}, {"frequency_cm-1": 97, "symmetry": "A1 (∥ c)", "relative_intensity": 0, "raman_active": true, "kinetic_energy": "S 92%"}, {"frequency_cm-1": 98, "symmetry": "B2 (∥ b)", "relative_intensity": 0, "raman_active": true, "kinetic_energy": "S 60%, Ti 24%, P 15%"}, {"frequency_cm-1": 102, "symmetry": "A2", "relative_intensity": null, "raman_active": true, "kinetic_energy": "S 93%"}, {"frequency_cm-1": 109, "symmetry": "B1 (∥ a)", "relative_intensity": 2, "raman_active": true, "kinetic_energy": "S 56%, Ti 29%, P 15%"}, {"frequency_cm-1": 135, "symmetry": "A2", "relative_intensity": null, "raman_active": true, "kinetic_energy": "S 86%"}, {"frequency_cm-1": 136, "symmetry": "A1 (∥ c)", "relative_intensity": 0, "raman_active": true, "kinetic_energy": "S 99%"}, {"frequency_cm-1": 136, "symmetry": "B1 (∥ a)", "relative_intensity": 1, "raman_active": true, "kinetic_energy": "S 71%, Ti 23%"}, {"frequency_cm-1": 140, "symmetry": "A2", "relative_intensity": null, "raman_active": true, "kinetic_energy": "S 81%, P 17%"}, {"frequency_cm-1": 146, "symmetry": "B2 (∥ b)", "relative_intensity": 2, "raman_active": true, "kinetic_energy": "S 66%, P 18%, Ti 16%"}, {"frequency_cm-1": 157, "symmetry": "B2 (∥ b)", "relative_intensity": 4, "raman_active": true, "kinetic_energy": "S 78%, Ti 20%"}, {"frequency_cm-1": 165, "symmetry": "B1 (∥ a)", "relative_intensity": 1, "raman_active": true, "kinetic_energy": "S 71%, Ti 17%"}, {"frequency_cm-1": 179, "symmetry": "A2", "relative_intensity": null, "raman_active": true, "kinetic_energy": "S 58%, Ti 35%"}, {"frequency_cm-1": 181, "symmetry": "A1 (∥ c)", "relative_intensity": 0, "raman_active": true, "kinetic_energy": "S 79%, P 18%"}, {"frequency_cm-1": 187, "symmetry": "A1 (∥ c)", "relative_intensity": 16, "raman_active": true, "kinetic_energy": "S 69%, Ti 18%"}, {"frequency_cm-1": 188, "symmetry": "A2", "relative_intensity": null, "raman_active": true, "kinetic_energy": "S 76%, P 18%"}, {"frequency_cm-1": 196, "symmetry": "A2", "relative_intensity": null, "raman_active": true, "kinetic_energy": "S 86%"}, {"frequency_cm-1": 214, "symmetry": "B1 (∥ a)", "relative_intensity": 0, "raman_active": true, "kinetic_energy": "S 67%, P 27%"}, {"frequency_cm-1": 217, "symmetry": "B2 (∥ b)", "relative_intensity": 0, "raman_active": true, "kinetic_energy": "S 50%, P 36%"}, {"frequency_cm-1": 226, "symmetry": "A1 (∥ c)", "relative_intensity": 2, "raman_active": true, "kinetic_energy": "S 69%, P 17%"}, {"frequency_cm-1": 238, "symmetry": "B2 (∥ b)", "relative_intensity": 3, "raman_active": true, "kinetic_energy": "S 71%"}, {"frequency_cm-1": 241, "symmetry": "A1 (∥ c)", "relative_intensity": 52, "raman_active": true, "kinetic_energy": "S 85%"}, {"frequency_cm-1": 250, "symmetry": "B1 (∥ a)", "relative_intensity": 0, "raman_active": true, "kinetic_energy": "S 50%, P 31%, Ti 19%"}, {"frequency_cm-1": 269, "symmetry": "B1 (∥ a)", "relative_intensity": 0, "raman_active": true, "kinetic_energy": "S 76%"}, {"frequency_cm-1": 275, "symmetry": "A2", "relative_intensity": null, "raman_active": true, "kinetic_energy": "S 91%"}, {"frequency_cm-1": 275, "symmetry": "B2 (∥ b)", "relative_intensity": 79, "raman_active": true, "kinetic_energy": "S 65%, P 29%"}, {"frequency_cm-1": 284, "symmetry": "B1 (∥ a)", "relative_intensity": 49, "raman_active": true, "kinetic_energy": "S 56%, Ti 33%"}, {"frequency_cm-1": 292, "symmetry": "A1 (∥ c)", "relative_intensity": 100, "raman_active": true, "kinetic_energy": "S 68%, Ti 30%"}, {"frequency_cm-1": 295, "symmetry": "A2", "relative_intensity": null, "raman_active": true, "kinetic_energy": "S 96%"}, {"frequency_cm-1": 297, "symmetry": "B2 (∥ b)", "relative_intensity": 17, "raman_active": true, "kinetic_energy": "S 62%, Ti 37%"}, {"frequency_cm-1": 322, "symmetry": "A1 (∥ c)", "relative_intensity": 3, "raman_active": true, "kinetic_energy": "S 93%"}, {"frequency_cm-1": 326, "symmetry": "B1 (∥ a)", "relative_intensity": 8, "raman_active": true, "kinetic_energy": "S 67%, Ti 28%"}, {"frequency_cm-1": 331, "symmetry": "B2 (∥ b)", "relative_intensity": 5, "raman_active": true, "kinetic_energy": "S 60%, Ti 35%"}, {"frequency_cm-1": 347, "symmetry": "A2", "relative_intensity": null, "raman_active": true, "kinetic_energy": "S 50%, Ti 49%"}, {"frequency_cm-1": 391, "symmetry": "A1 (∥ c)", "relative_intensity": 12, "raman_active": true, "kinetic_energy": "S 80%, P 20%"}, {"frequency_cm-1": 393, "symmetry": "A2", "relative_intensity": null, "raman_active": true, "kinetic_energy": "S 82%, P 18%"}, {"frequency_cm-1": 452, "symmetry": "B1 (∥ a)", "relative_intensity": 3, "raman_active": true, "kinetic_energy": "S 79%, P 21%", "motion": "stretches P–S"}, {"frequency_cm-1": 456, "symmetry": "B2 (∥ b)", "relative_intensity": 4, "raman_active": true, "kinetic_energy": "S 75%, P 22%", "motion": "stretches P–S"}, {"frequency_cm-1": 551, "symmetry": "A1 (∥ c)", "relative_intensity": 34, "raman_active": true, "kinetic_energy": "P 71%, S 28%", "motion": "stretches P–S"}, {"frequency_cm-1": 563, "symmetry": "A2", "relative_intensity": null, "raman_active": true, "kinetic_energy": "P 75%, S 25%"}, {"frequency_cm-1": 574, "symmetry": "B2 (∥ b)", "relative_intensity": 31, "raman_active": true, "kinetic_energy": "P 60%, S 40%", "motion": "stretches P–S"}, {"frequency_cm-1": 578, "symmetry": "B1 (∥ a)", "relative_intensity": 6, "raman_active": true, "kinetic_energy": "P 58%, S 39%", "motion": "stretches P–S"}, {"frequency_cm-1": 589, "symmetry": "A1 (∥ c)", "relative_intensity": 51, "raman_active": true, "kinetic_energy": "P 63%, S 34%", "motion": "stretches P–S"}, {"frequency_cm-1": 596, "symmetry": "A2", "relative_intensity": null, "raman_active": true, "kinetic_energy": "P 61%, S 39%", "motion": "stretches P–S"}, {"frequency_cm-1": 599, "symmetry": "A1 (∥ c)", "relative_intensity": 35, "raman_active": true, "kinetic_energy": "P 61%, S 39%", "motion": "stretches P–S"}, {"frequency_cm-1": 606, "symmetry": "B2 (∥ b)", "relative_intensity": 4, "raman_active": true, "kinetic_energy": "P 56%, S 41%", "motion": "stretches P–S"}, {"frequency_cm-1": 607, "symmetry": "B1 (∥ a)", "relative_intensity": 6, "raman_active": true, "kinetic_energy": "P 55%, S 41%", "motion": "stretches P–S"}, {"frequency_cm-1": 624, "symmetry": "A2", "relative_intensity": null, "raman_active": true, "kinetic_energy": "P 62%, S 38%", "motion": "stretches P–S"}]}, "structure": {"cell": {"a": 7.629, "b": 11.147, "c": 21.025}, "sites": [["Ti", "8a", 0, 0, 0], ["P", "16b", 0.112, 0.0626, 0.1625], ["S", "16b", 0.013, 0.23, 0.1722], ["S", "16b", 0.0182, 0.2178, 0.9879], ["S", "16b", 0.0182, 0.2713, 0.329]], "relaxed_in": "r²SCAN+rVV10", "starting_structure": "a calculated one from the Materials Project"}, "ground_state": {"method": "r²SCAN+rVV10", "program": "dft", "energy_above_hull_meV_per_atom": 0, "magnetic_order": "none"}, "notes_on_the_results": {"notes": ["The Born charges, as means over directions and each element's atoms, are 4.31 for Ti, 2.34 for P and −1.50 for S. A line's dipole needn't follow from the mean Born charges, since their principal values run from 2.67 to 5.45 for Ti, from 0.61 to 4.91 for P and from −3.62 to −0.40 for S.", "The stiffness against its softest strain is too small, or too uncertain, to tell whether the structure is mechanically stable.", "The remaining notes are on the crystal's structure and ground state.", "The crystal's relaxation began in space group P1 with 18 atoms in the primitive cell, and ended within 0.03 Å of the higher symmetry of space group Fdd2.", "Learned potentials relaxed some other structures of this formula and put them higher, and DFT didn't calculate them, so one may still be lower."]}, "run_times": {"this_property": ["r²SCAN+rVV10 finite-difference Γ-point phonons with their ground state (18 atoms, 48 k-points): 5.1 min on 16 vCPUs (AMD EPYC).", "r²SCAN DFPT permittivity and Born charges with their ground state (18 atoms, 48 k-points, further k-points of its own for the field's response): 30 s on 16 vCPUs (AMD EPYC).", "Together these used 90 vCPU-minutes."]}}